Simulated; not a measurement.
{"formula": "La2CuAu", "space_group": "Pmc2_1", "property": "orbital make-up of the electronic states", "method": {"name": "r²SCAN, with Löwdin's projections of the states", "program": "our DFT code", "known_error": "In our tests on 61 crystals, our DFT code and VASP agreed within 0.05 eV on a centre and 1 point on a share nine times in ten, but another choice of orbitals often changes a share by 10 to 60% of itself, and typically moves a centre by 0.1 eV, or by 0.3 for an early metal's d and 0.7 for a metal's p."}, "notes": ["Our DFT code projects the states on free atoms' orbitals, made orthogonal by Löwdin's method, and our own script averages over energy, so counts and shares are approximate.", "A shell's centre is the mean energy of the middle 80% of its filled states, over all its element's atoms, and its marks are the means around their 10% and 90% points. Its count includes its share of the bonds, so a formally empty shell has one too.", "Energies are from the Fermi level, and states are counted down to −12 eV, or −17 for La 5d. A shell may have gaps between its marks, so its centre is a mean and needn't be a level. Weight in a distant band can pull a mark far out, and the centre too.", "Densities of states are of both spins, and are converged to about 5%, except beside narrow peaks and in dips. Those at the Fermi level are averaged over about 0.1 eV, so beside a steep edge they take in its tail.", "The rest of the states lies in shells that aren't named, such as most elements' outer s, or in no orbital, as between the atoms. Most metals' empty p shells aren't projected on, so their neighbours' counts and shares take in part of that weight.", "The d shell of La is wide enough to take in part of the neighbours' states, so its weight in the filled states and at the Fermi level can be too high.", "The f shell of La is empty in the free atom, so its count is mixed in from other states, and its weight in the filled states and at the Fermi level depends much on the projection.", "These states are calculated without spin–orbit coupling, which would split Au 5d."], "structure": {"cell": {"a": 4.749, "b": 5.804, "c": 7.658}, "sites": [["La", "2a", 0, 0.128, 0], ["La", "2b", 0.5, 0.3806, 0.3667], ["Cu", "2a", 0, 0.3726, 0.6447], ["Au", "2b", 0.5, 0.1208, 0.7182]], "relaxed_in": "r²SCAN", "starting_structure": "a calculated one from the Open Quantum Materials Database"}, "values": {"filled_shells": {"La 5d": {"electrons_per_atom": 2.3, "centre_eV": -1.88, "lower_mark_eV": -5.2, "upper_mark_eV": -0.2}, "La 4f": {"electrons_per_atom": 0.1, "centre_eV": -1.92, "lower_mark_eV": -5.2, "upper_mark_eV": -0.2}, "Cu 3d": {"electrons_per_atom": 9.7, "centre_eV": -3.11, "lower_mark_eV": -3.5, "upper_mark_eV": -2.8}, "Au 5d": {"electrons_per_atom": 9.5, "centre_eV": -5.24, "lower_mark_eV": -5.6, "upper_mark_eV": -4.5}}, "states_at_the_fermi_level_per_eV_per_atom": 0.53, "mean_states_per_eV_per_atom_in_ranges_from_the_fermi_level": {"−1.5 to 0 eV": 0.65, "−0.3 to 0 eV": 0.79, "0 to 0.3 eV": 0.77, "0 to 1.5 eV": 1.23}, "shares_at_the_fermi_level_percent": {"La 5d": 69, "La 4f": 8, "Cu 3d": 2, "Au 5d": 2, "the rest": 19}, "states_at_the_fermi_level_per_eV_per_atom_of_its_element": {"La 5d": 0.73, "La 4f": 0.082, "Cu 3d": 0.051, "Au 5d": 0.04}}, "ground_state": {"method": "r²SCAN", "program": "our DFT code", "energy_above_hull_meV_per_atom": 12, "magnetic_order": "none"}, "notes_on_the_results": {"notes": ["Within 1.5 eV of the Fermi level the density of states, per eV and atom and averaged over about 0.1 eV, is highest (1.69) at +0.70 eV. Within 1.5 eV of the Fermi level it is lowest (0.13) at the lower end of that range."]}, "run_times": {"this_property": ["Our DFT code, r²SCAN single point with density of states (8 atoms, 240 k-points, 1,512-point k-mesh for the density of states): 48 s on 16 vCPUs (AMD EPYC)."]}}